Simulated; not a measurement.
{"formula": "Ca2BiSb", "space_group": "R3m", "property": "electric field gradients and quadrupole couplings", "method": {"name": "r²SCAN+rVV10", "program": "dft", "known_error": "In our tests on 74 crystals, 83 quadrupole couplings of various elements lay typically 10% from the measured ones, and within 25% four times in five, though small ones can be far off."}, "notes": ["The gradients are for atoms at rest. Vzz is the tensor's principal value of largest size. A coupling is the size of eQVzz/h, for the isotope's tabulated quadrupole moment Q (Stone, IAEA, INDC(NDS)-0833, 2021, and for Bi arXiv:2503.19488). A site's number counts its element's sites in the structure's order. The gradients are calculated with harder PAW data than usual, which can change the gradients at elements other than Bi by about a tenth.", "Spin–orbit coupling is left out, which can move the gradients at and beside Bi and Sb. In our tests it moved some heavy elements' by next to nothing, and Bi's in Bi₂Se₃ by over half."], "caution": "Some of these results are doubtful; see the notes after them.", "structure": {"cell": {"a": 4.905, "c": 19.277}, "sites": [["Ca", "3a", 0, 0, 0], ["Ca", "3a", 0, 0, 0.1811], ["Bi", "3a", 0, 0, 0.4274], ["Sb", "3a", 0, 0, 0.5858]], "relaxed_in": "r²SCAN+rVV10", "starting_structure": "a calculated one from the Alexandria database"}, "values": {"sites": {"Ca1": {"Vzz_1e21_V_per_m2": -0.2, "asymmetry": 0.0, "isotope": "43Ca", "quadrupole_coupling_size_MHz": 0.197, "highest_NQR_line_MHz": 0.042}, "Ca2": {"Vzz_1e21_V_per_m2": -0.28, "asymmetry": 0.0, "isotope": "43Ca", "quadrupole_coupling_size_MHz": 0.278, "highest_NQR_line_MHz": 0.06}, "Bi": {"Vzz_1e21_V_per_m2": 122, "asymmetry": 0.0, "Vzz_axis": "along c (towards a neighbouring Sb)", "isotope": "209Bi", "quadrupole_coupling_size_MHz": 1246, "highest_NQR_line_MHz": 208}, "Sb": {"Vzz_1e21_V_per_m2": 43.8, "asymmetry": 0.0, "isotope": "121Sb", "quadrupole_coupling_size_MHz": 576, "highest_NQR_line_MHz": 173}}}, "ground_state": {"method": "r²SCAN+rVV10", "program": "dft", "energy_above_hull_meV_per_atom": 82, "magnetic_order": "none"}, "notes_on_the_results": {"notes": ["By Löwdin's projections, Bi's p orbital along the axis of Vzz holds 0.89 electrons, and the two across it 1.48 each on average. These counts move charge from anions to cations, so they compare only between sites with like neighbours, and to about 0.03 electron. In our tests such counts followed large changes of a gradient, but not always those of about 10%.", "At Ca1, Ca2 and Sb, a coarser mesh of k-points may change the gradient by up to a quarter, or by 0.04 × 10²¹ V/m² where it is small.", "The remaining notes are on the crystal's structure and ground state.", "The ground state's bands, in r²SCAN+rVV10, touch or overlap only slightly, and that functional can close a real gap.", "Spin–orbit coupling takes the ground state's density of states at the Fermi level from 0.09 to 0.12 per eV per atom."]}, "run_times": {"this_property": ["r²SCAN+rVV10 single point with electric field gradients, 2 runs (4 atoms, 800 eV cutoff): 42 s (4,000 k-points) and 70 s (8,788 k-points) on 16 vCPUs (AMD EPYC).", "r²SCAN+rVV10 single point (4 atoms, 1,568 k-points): 31 s on 4 vCPUs (AMD EPYC).", "Together these used 32 vCPU-minutes."]}}